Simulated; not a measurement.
{"formula": "PrIr2Ge2", "space_group": "P4/nmm", "property": "phonon spectrum", "method": {"name": "harmonic phonons by finite displacements in r²SCAN", "program": "Our DFT code for the forces and phonopy 4.13 for the interpolation, with our own scripts for the force constants and sums", "known_error": "In our tests on crystals that r²SCAN makes metals without moments, the entropy at 298 K was typically 2% from the measured one and at worst 13% too low (13 crystals), the highest optical frequency at Γ, without any longitudinal shift, typically 4% and at worst 14% (14), and the zone's boundary wasn't tested."}, "notes": ["The force constants are from frozen waves at 7 distinct wavevectors, on a superlattice that is at least 12 Å across.", "The electrons are smeared by 0.15 eV, which weakens any anomaly that comes from the Fermi surface.", "The sums over the modes are given whether or not the crystal survives to each temperature, and leave out anharmonicity, thermal expansion and the electrons' part.", "The sums also lack the part of the 4f electrons that are held in the core.", "The k-points can move a metal's low modes far: in our tests a denser mesh raised one by half in one metal, and made a large imaginary one real in another.", "An instability that the Fermi surface causes between the calculated wavevectors could be missed, as could a weak one to a uniform strain.", "The Debye temperature is that of a Debye spectrum with the same mean frequency, and can lie far from the usual one, which rests on the sound waves.", "The dispersion's lines are in the reciprocal axes of the conventional cell, and run from Γ up to the wave that doubles the primitive cell. A point with * is interpolated, which is least sure for the lowest branches, and can make a real mode imaginary.", "Our tests of these vibrations against measurement had no crystal with a partly filled 4f shell in the core.", "The values leave out spin–orbit coupling.", "The remaining notes are on the crystal's structure and ground state.", "Pr is calculated as trivalent, with its 4f electrons held in the core, so their moment and levels are left out. Its PAW file is pslibrary's, regenerated with an added f projector that was set by agreement with VASP.", "The ground state's values with spin–orbit coupling are our DFT code's without it, plus the changes that VASP finds in r²SCAN, since our DFT code can't add it with our PAW files that hold 4f electrons in the core."], "structure": {"origin_choice": 2, "cell": {"a": 4.277, "c": 10.078}, "sites": [["Pr", "2c", 0.25, 0.25, 0.2552], ["Ir", "2a", 0.75, 0.25, 0], ["Ir", "2c", 0.25, 0.25, 0.6258], ["Ge", "2b", 0.75, 0.25, 0.5], ["Ge", "2c", 0.25, 0.25, 0.8693]], "relaxed_in": "r²SCAN", "starting_structure": "a calculated one from the Materials Project"}, "values": {"has_imaginary_modes": false, "highest_frequency_cm-1": 271, "optical_frequencies_at_gamma_cm-1": [61, 61, 80, 80, 90, 90, 104, 104, 113, 114, 114, 114, 118, 125, 140, 175, 194, 204, 204, 210, 210, 220, 220, 242, 242, 243, 271], "frequencies_at_zone_boundary_cm-1": {"Z": [37, 37, 38, 38, 68, 76, 84, 84, 99, 99, 100, 100, 112, 112, 115, 115, 117, 155, 176, 200, 205, 205, 210, 210, 220, 220, 241, 242, 242, 271], "X": [63, 63, 65, 65, 90, 90, 95, 95, 100, 100, 105, 105, 112, 112, 126, 126, 147, 147, 199, 199, 202, 202, 212, 212, 219, 219, 226, 226, 245, 245], "R": [66, 66, 68, 68, 87, 87, 95, 95, 100, 100, 104, 104, 112, 112, 127, 127, 141, 141, 198, 198, 203, 203, 212, 212, 219, 219, 226, 226, 246, 246], "M": [72, 72, 72, 72, 91, 91, 103, 103, 104, 104, 111, 111, 115, 115, 131, 131, 142, 142, 173, 173, 201, 201, 210, 210, 212, 212, 240, 240, 248, 248], "A": [72, 72, 79, 79, 87, 87, 100, 100, 101, 101, 110, 110, 115, 115, 137, 137, 144, 144, 174, 174, 203, 203, 205, 205, 216, 216, 240, 240, 248, 248]}, "dispersion_cm-1": {"(ζ, 0, 0)": {"ζ = 0": [0, 0, 0, 61, 61, 81, 81, 90, 90, 104, 104, 113, 114, 114, 114, 118, 125, 140, 175, 194, 204, 204, 210, 210, 220, 220, 242, 242, 243, 271], "ζ = 1/4*": [36, 43, 62, 69, 73, 80, 83, 94, 101, 104, 106, 107, 109, 111, 114, 117, 133, 139, 181, 203, 205, 208, 210, 212, 213, 217, 234, 239, 244, 258], "ζ = 1/2": [63, 63, 65, 65, 90, 90, 95, 95, 100, 100, 105, 105, 112, 112, 126, 126, 147, 147, 199, 199, 202, 202, 212, 212, 219, 219, 226, 226, 245, 245]}, "(ζ, ζ, 0)": {"ζ = 0": [0, 0, 0, 61, 61, 81, 81, 90, 90, 104, 104, 113, 114, 114, 114, 118, 125, 140, 175, 194, 204, 204, 210, 210, 220, 220, 242, 242, 243, 271], "ζ = 1/4*": [47, 56, 58, 79, 80, 90, 91, 97, 98, 103, 105, 106, 109, 110, 115, 121, 133, 139, 175, 204, 208, 208, 209, 210, 214, 218, 224, 242, 246, 252], "ζ = 1/2": [72, 72, 72, 72, 91, 91, 103, 103, 104, 104, 111, 111, 115, 115, 131, 131, 142, 142, 173, 173, 201, 201, 210, 210, 212, 212, 240, 240, 248, 248]}, "(0, 0, ζ)": {"ζ = 0": [0, 0, 0, 61, 61, 81, 81, 90, 90, 104, 104, 113, 114, 114, 114, 118, 125, 140, 175, 194, 204, 204, 210, 210, 220, 220, 242, 242, 243, 271], "ζ = 1/4*": [19, 19, 37, 53, 53, 83, 83, 93, 93, 102, 103, 103, 113, 113, 115, 117, 117, 149, 176, 197, 204, 204, 210, 210, 220, 220, 242, 242, 242, 271], "ζ = 1/2": [37, 37, 38, 38, 68, 76, 84, 84, 99, 99, 100, 100, 112, 112, 115, 115, 117, 155, 176, 200, 205, 205, 210, 210, 220, 220, 241, 242, 242, 271]}}, "density_of_states": {"bin_width_cm-1": 20, "percent_of_modes": [0, 1, 4, 9, 13, 23, 6, 3, 2, 3, 21, 5, 8, 1]}, "mean_frequency_cm-1": 145, "mean_frequency_by_element_cm-1": {"Pr": 103, "Ir": 118, "Ge": 194}, "debye_temperature_of_the_mean_frequency_K": 279, "widest_gap_cm-1": 18, "branch_groups": [{"branches": 18, "range_cm-1": [0, 155], "kinetic_energy_percent": {"Ir": 56, "Pr": 32, "Ge": 12}}, {"branches": 12, "range_cm-1": [173, 271], "kinetic_energy_percent": {"Ge": 82, "Ir": 16}}], "zero_point_energy_meV_per_atom": 27.0, "vibrational_free_energy_meV_per_atom": {"50 K": 26, "100 K": 22, "200 K": 0, "298 K": -34, "600 K": -179, "1000 K": -432}, "vibrational_entropy_J_per_K_mol_atoms": {"50 K": 4.6, "100 K": 13.7, "200 K": 27.8, "298 K": 37.1, "600 K": 54.1, "1000 K": 66.7}, "isochoric_heat_capacity_J_per_K_mol_atoms": {"50 K": 9.0, "100 K": 17.3, "200 K": 22.5, "298 K": 23.8, "600 K": 24.6, "1000 K": 24.8}, "isochoric_specific_heat_at_298_K_J_per_g_K": 0.177, "mean_on_site_force_constant_N_per_m": {"Pr": 94, "Ir": 188, "Ge": 174}, "rms_displacement_along_one_axis_at_298_K_Å": {"Pr": 0.08, "Ir": 0.072, "Ge": 0.075}, "rms_displacement_along_one_axis_at_0_K_Å": {"Pr": 0.035, "Ir": 0.03, "Ge": 0.038}, "rms_displacement_by_axis_at_298_K_Å": {"Pr": {"c": 0.077, "perpendicular to c": 0.081}, "Ir": {"c": 0.07, "perpendicular to c": 0.073}, "Ge": {"c": 0.077, "perpendicular to c": 0.075}}}, "ground_state": {"method": "r²SCAN", "program": "our DFT code", "energy_above_hull_meV_per_atom": 0, "magnetic_order_without_4f_moments": "none"}, "notes_on_the_results": {"notes": ["The zone's boundary is listed only where a wave doubles the cell. The softest mode there has 59% of its kinetic energy on Ir, 22% on Ge and 19% on Pr, and moves the atoms mostly perpendicular to c."]}, "run_times": {"this_property": ["Our DFT code, r²SCAN single point (10 atoms, 512 k-points): 33 s on 4 vCPUs (Intel Xeon).", "Our DFT code, r²SCAN single point, 40 runs: from 16 s (10 atoms, 512 k-points) to 3.9 min (40 atoms, 128 k-points) on 16 vCPUs, summing to 58 min.", "phonopy, phonon spectrum and thermal properties from given force constants (10 atoms): 2 s on 4 vCPUs (Intel Xeon).", "phonopy, phonon density of states from given force constants (10 atoms): 1 s on 4 vCPUs (Intel Xeon).", "phonopy, phonon dispersion from given force constants (10 atoms): 2 s on 4 vCPUs (Intel Xeon).", "Together these used 16 vCPU-hours."]}}